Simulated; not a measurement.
{"formula": "V3Cr2Ga3", "space_group": "Imm2", "property": "band gap", "method": {"name": "HSE06, without phonons or spin–orbit coupling", "program": "dft", "known_error": "In our tests HSE06 closed several narrow gaps, of up to 0.3 eV, and an optical one of 0.75 eV. A zero can also be false where the real crystal has a lower symmetry."}, "notes": ["The remaining notes are on the crystal's structure and ground state.", "r²SCAN puts the magnetic metals Cr, Fe and Co too low in energy beside many of their compounds, so one that has been made can seem unstable, most of all where that element is among its competing phases.", "r²SCAN can give a metal moments that are too large, or that the real one lacks, and can choose the wrong order.", "r²SCAN's large moments on V made several metals' volumes over 5% too large in our tests."], "values": {"band_gap_eV": 0.0}, "structure": {"cell": {"a": 3.149, "b": 4.237, "c": 16.96}, "sites": [["V", "2a", 0, 0, 0], ["V", "2a", 0, 0, 0.2497], ["V", "2b", 0, 0.5, 0.111], ["Cr", "2b", 0, 0.5, 0.3793], ["Cr", "2b", 0, 0.5, 0.8621], ["Ga", "2a", 0, 0, 0.4831], ["Ga", "2a", 0, 0, 0.7515], ["Ga", "2b", 0, 0.5, 0.6257]], "relaxed_in": "r²SCAN", "starting_structure": "a calculated one from the Alexandria database"}, "ground_state": {"method": "r²SCAN", "program": "dft", "energy_above_hull_meV_per_atom": 84, "band_gap_eV": 0.0, "magnetic_order": "ferrimagnetic"}, "notes_on_the_results": {"notes": ["Neither spin has a gap at the Fermi level in HSE06.", "The remaining notes are on the crystal's structure and ground state.", "The crystal's relaxation began in space group C2/m with 8 atoms in the primitive cell, and didn't keep that symmetry."]}, "run_times": {"this_property": ["HSE06 single point with band energies (8 atoms, 200 k-points, bands at 11 k-points, spin-polarised): 2.4 min on 16 vCPUs (AMD EPYC).", "HSE06 single point (8 atoms, 200 k-points, spin-polarised): 79 s on 16 vCPUs (AMD EPYC).", "Together these used 60 vCPU-minutes."]}}